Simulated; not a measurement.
{"formula": "Ba2Ti6O11N2", "space_group": "Cm", "property": "band gap", "method": {"name": "HSE06, without phonons or spin–orbit coupling, but for the values that name the coupling", "program": "dft", "known_error": "In our tests on 25 oxides of early transition metals to which it gave 2 to 4 eV, HSE06 missed the measured gap, mostly an edge of absorption, by 0.4 eV on average, and was usually too wide."}, "notes": ["HSE06's band edges were sought on its k-mesh, at points where the ground state's bands lie at or near their edges, and where its own levels pointed to a narrower gap. So a place that symmetry doesn't fix is usually taken from those bands, and is only rough.", "Coordinates of k are in the reciprocal axes of the conventional cell."], "structure": {"cell": {"a": 15.221, "b": 3.918, "c": 9.153, "beta": 98.54}, "sites": [["Ba", "2a", 0, 0, 0], ["Ba", "2a", 0.1007, 0, 0.5428], ["Ti", "2a", 0.3035, 0, 0.9874], ["Ti", "2a", 0.3852, 0, 0.3248], ["Ti", "2a", 0.4328, 0, 0.6761], ["Ti", "2a", 0.6764, 0, 0.8675], ["Ti", "2a", 0.7252, 0, 0.1939], ["Ti", "2a", 0.7892, 0, 0.532], ["O", "2a", 0.2544, 0, 0.1976], ["O", "2a", 0.3127, 0, 0.5251], ["O", "2a", 0.3874, 0, 0.8526], ["O", "2a", 0.427, 0, 0.1545], ["O", "2a", 0.4799, 0, 0.4708], ["O", "2a", 0.5491, 0, 0.7625], ["O", "2a", 0.6231, 0, 0.0645], ["O", "2a", 0.687, 0, 0.3836], ["O", "2a", 0.7191, 0, 0.6717], ["O", "2a", 0.8534, 0, 0.3375], ["O", "2a", 0.9146, 0, 0.6504], ["N", "2a", 0.19, 0, 0.8693], ["N", "2a", 0.79, 0, 0.0114]], "relaxed_in": "r²SCAN", "starting_structure": "a calculated one from the Materials Project"}, "values": {"band_gap_eV": 3.08, "gap_type": "indirect", "valence_top_at": "near k = (0.25, 0.08, −0.5)", "conduction_bottom_at": "Γ", "least_direct_gap_eV": 3.13, "least_direct_gap_at": "near k = (0, 0.04, 0)", "band_gap_with_spin_orbit_eV": 3.08}, "ground_state": {"method": "r²SCAN", "program": "dft", "energy_above_hull_meV_per_atom": 17, "band_gap_eV": 2.19, "magnetic_order": "none"}, "notes_on_the_results": {"notes": ["Spin–orbit coupling doesn't change the gap in r²SCAN on this structure, and so is taken not to change HSE06's."]}, "run_times": {"this_property": ["HSE06 single point with band energies (21 atoms, 36 k-points, bands at 5 k-points): 58 s on 16 vCPUs (AMD EPYC).", "r²SCAN+SOC single point with band energies (21 atoms, 36 k-points, with a search for the band edges over many further k-points): 85 s on 16 vCPUs (AMD EPYC).", "Together these used 38 vCPU-minutes.", "Of these, the runs added for a study of the band edges with spin–orbit coupling (methods run: r²SCAN+SOC) used 23 vCPU-minutes.", "A calculation may also rest on runs that weren't added for it."]}}